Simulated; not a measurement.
{"material": "Mo₀.₂₅W₀.₇₅Se₂ on ZrS₂", "family": "stacked monolayers of transition-metal dichalcogenides", "design": {"first": "ZrS2", "second": "Mo0.25W0.75Se2"}, "what": "The band offsets of one monolayer on another. The barrier for an electron is the second sheet's conduction edge less the first's, and for a hole the first's valence edge less the second's. Where a sheet's two faces are of different elements, the one named last faces the other sheet. A polar sheet's free structure may be given either way up. No sheet's stability was tested. Structures are Cartesian, in Å.", "method": "Each free sheet is relaxed in r²SCAN+rVV10 within its structure type, after a rough relaxation in PBEsol. Its band edges against the vacuum are HSE06's, with r²SCAN's shift by spin–orbit coupling. A slightly strained common cell, relaxed in r²SCAN+rVV10, adds the dipole that joining makes. It stands for a twisted or incommensurate stack, on which the spacing and binding depend. The sheets' mixing of states and screening of each other are left out, as are excitons, and an alloy is one ordered cell. All is in VASP, without spin polarisation.", "check_against_measurements": {"summary": "Five measured barriers for electrons, all between dichalcogenides of Mo, W or Pt, were missed by 0.07 eV on average, and the difference between two that share a sheet by 0.13 eV, against 0.29 for predicting no change. Three are differences of excitons' energies that neglect their binding, so are probably too small (Baranowski 2017, Catanzaro 2023, Zhao 2024), one is converted from a valence offset (Li 2021, with Goryca 2019's gaps), and the only one from tunnelling spectra was missed by 0.26 eV (Zhang 2025). No polar sheet, no sheet of Zr, Hf or Pd, and no gap or binding energy was checked.", "properties": {"barrier for electrons": {"bar": "missed, with only five measured junctions and four independent changes, where it asks for six of each (their error in a change was 0.13 eV, against 0.29 for predicting none)", "least_change_taken_as_resolved": "0.3 eV"}}, "failed": {"barrier for holes": "an error in a change of 1.12 eV, against a bar of 0.35 and 1.07 for predicting no change, mostly through three doubtful measurements among nine"}}, "first": {"name": "ZrS2", "formula": "ZrS2", "structure_type": "octahedra, like CdI₂", "edges_against_the_facing_vacuum_eV": {"r2SCAN": {"valence": -6.782, "conduction": -5.244}, "HSE06": {"valence": -7.099, "conduction": -5.074}, "HSE06_with_spin_orbit_shift": {"valence": -7.056, "conduction": -5.076}}, "edges_in_this_cell's_zone": ["Γ", "M"], "gap_eV": 1.981, "least_direct_gap_eV": 2.562, "vacuum_rise_from_far_to_facing_side_eV": -0.0, "before_relaxing": {"symbols": ["S", "Zr", "S"], "cell": [[3.6751, 0.0, 0.0], [-1.83755, 3.18273, 0.0], [0.0, 0.0, 16.900193]], "positions": [[-0.0, 2.12182, 7.0], [0.0, 0.0, 8.450097], [1.83755, 1.06091, 9.900193]]}, "relaxed": {"symbols": ["S", "Zr", "S"], "cell": [[3.678316, 0.0, 0.0], [-1.839158, 3.185515, 0.0], [0.0, 0.0, 16.88292]], "positions": [[-0.0, 2.123677, 7.0], [-0.0, 0.0, 8.44146], [1.839158, 1.061838, 9.88292]]}}, "second": {"name": "Mo0.25W0.75Se2", "formula": "MoW3Se8", "structure_type": "trigonal prisms, with the metals ordered in a 2×2 cell", "edges_against_the_facing_vacuum_eV": {"r2SCAN": {"valence": -5.37, "conduction": -3.743}, "HSE06": {"valence": -5.562, "conduction": -3.591}, "HSE06_with_spin_orbit_shift": {"valence": -5.36, "conduction": -3.618}}, "edges_in_this_cell's_zone": ["K", "K"], "gap_eV": 1.741, "least_direct_gap_eV": 1.741, "vacuum_rise_from_far_to_facing_side_eV": -0.0, "before_relaxing": {"symbols": ["Se", "Mo", "Se", "Se", "W", "Se", "Se", "W", "Se", "Se", "W", "Se"], "cell": [[6.7072, 0.0, 0.0], [-3.3536, 5.808606, 0.0], [0.0, 0.0, 17.349461]], "positions": [[-0.0, 1.936202, 7.0], [0.0, 0.0, 8.674731], [-0.0, 1.936202, 10.349461], [-1.6768, 4.840505, 7.0], [-1.6768, 2.904303, 8.674731], [-1.6768, 4.840505, 10.349461], [3.3536, 1.936202, 7.0], [3.3536, 0.0, 8.674731], [3.3536, 1.936202, 10.349461], [1.6768, 4.840505, 7.0], [1.6768, 2.904303, 8.674731], [1.6768, 4.840505, 10.349461]]}, "relaxed": {"symbols": ["Se", "Mo", "Se", "Se", "W", "Se", "Se", "W", "Se", "Se", "W", "Se"], "cell": [[6.612208, 0.0, 0.0], [-3.306104, 5.72634, 0.0], [0.0, 0.0, 17.330514]], "positions": [[-0.0, 1.909514, 7.0], [-0.0, 0.0, 8.665257], [-0.0, 1.909514, 10.330514], [-1.652416, 4.771583, 7.0], [-1.647469, 2.866394, 8.665257], [-1.652416, 4.771583, 10.330514], [3.306104, 1.90878, 7.003111], [-0.0, 5.719893, 8.665257], [3.306104, 1.90878, 10.327403], [1.652416, 4.771583, 7.0], [1.647469, 2.866394, 8.665257], [1.652416, 4.771583, 10.330514]]}}, "alignment": "type II, with electrons in ZrS₂ and holes in Mo₀.₂₅W₀.₇₅Se₂, 0.40 eV apart", "barriers_from_first_into_second_eV": {"electron": 1.339, "hole": -1.578}, "stack": {"principal_strains": [[-0.0014, -0.0014], [0.0014, 0.0014]], "spacing_A": 3.411, "rigid_binding_meV_per_A2": 15.69, "rise_of_second_sheet_by_the_dipole_eV": -0.119, "before_relaxing": {"symbols": ["S", "Zr", "S", "S", "Zr", "S", "S", "Zr", "S", "S", "Zr", "S", "S", "Zr", "S", "S", "Zr", "S", "S", "Zr", "S", "S", "Zr", "S", "S", "Zr", "S", "S", "Zr", "S", "S", "Zr", "S", "S", "Zr", "S", "S", "Zr", "S", "Se", "Mo", "Se", "Se", "W", "Se", "Se", "W", "Se", "Se", "W", "Se", "Se", "Mo", "Se", "Se", "W", "Se", "Se", "W", "Se", "Se", "W", "Se", "Se", "Mo", "Se", "Se", "W", "Se", "Se", "W", "Se", "Se", "W", "Se", "Se", "Mo", "Se", "Se", "W", "Se", "Se", "W", "Se", "Se", "W", "Se"], "cell": [[13.2434, 0.0, 0.0], [-6.6217, 11.469121, 0.0], [0.0, 0.0, 23.552434]], "positions": [[-1.528084, 9.11648, 7.0], [-3.056169, 10.586881, 8.44146], [-3.565531, 8.528321, 9.88292], [2.037447, 8.23424, 7.0], [0.509362, 9.704641, 8.44146], [-0.0, 7.646081, 9.88292], [5.602977, 7.352, 7.0], [4.074892, 8.822401, 8.44146], [3.565531, 6.763841, 9.88292], [9.168508, 6.46976, 7.0], [7.640423, 7.940161, 8.44146], [7.131061, 5.881601, 9.88292], [-0.509361, 5.58752, 7.0], [-2.037446, 7.05792, 8.44146], [-2.546808, 4.999361, 9.88292], [3.05617, 4.70528, 7.0], [1.528085, 6.17568, 8.44146], [1.018723, 4.117121, 9.88292], [6.6217, 3.82304, 7.0], [5.093615, 5.29344, 8.44146], [4.584254, 3.23488, 9.88292], [10.187231, 2.9408, 7.0], [8.659146, 4.4112, 8.44146], [8.149784, 2.35264, 9.88292], [0.509362, 2.05856, 7.0], [-1.018723, 3.52896, 8.44146], [11.715315, 1.4704, 9.88292], [4.074893, 1.17632, 7.0], [2.546808, 2.64672, 8.44146], [2.037446, 0.58816, 9.88292], [7.640423, 0.29408, 7.0], [6.112338, 1.76448, 8.44146], [-1.018723, 11.175041, 9.88292], [4.584254, 10.880961, 7.0], [9.677869, 0.88224, 8.44146], [2.546808, 10.292801, 9.88292], [-5.093615, 9.99872, 7.0], [0.0, 0.0, 8.44146], [6.112338, 9.410561, 9.88292], [-1.344788, 4.948433, 16.552434], [-3.00085, 5.90456, 14.887177], [-1.344788, 4.948433, 13.22192], [1.964788, 4.948433, 16.552434], [0.310001, 5.898104, 14.887177], [1.964788, 4.948433, 13.22192], [10.24255, 2.08152, 16.549323], [1.959834, 3.040508, 14.887177], [10.24255, 2.08152, 13.225031], [0.31, 2.082255, 16.552434], [-1.339833, 3.040508, 14.887177], [0.31, 2.082255, 13.22192], [5.276912, 4.948433, 16.552434], [3.62085, 5.90456, 14.887177], [5.276912, 4.948433, 13.22192], [8.586488, 4.948433, 16.552434], [6.931701, 5.898104, 14.887177], [8.586488, 4.948433, 13.22192], [3.62085, 2.08152, 16.549323], [8.581534, 3.040508, 14.887177], [3.62085, 2.08152, 13.225031], [6.9317, 2.082255, 16.552434], [5.281867, 3.040508, 14.887177], [6.9317, 2.082255, 13.22192], [-4.655638, 10.682993, 16.552434], [0.31, 0.17, 14.887177], [-4.655638, 10.682993, 13.22192], [-1.346061, 10.682993, 16.552434], [-3.000849, 11.632664, 14.887177], [-1.346061, 10.682993, 13.22192], [6.9317, 7.816081, 16.549323], [-1.351016, 8.775069, 14.887177], [6.9317, 7.816081, 13.225031], [-3.00085, 7.816816, 16.552434], [-4.650683, 8.775068, 14.887177], [-3.00085, 7.816816, 13.22192], [1.966062, 10.682993, 16.552434], [6.9317, 0.17, 14.887177], [1.966062, 10.682993, 13.22192], [5.275638, 10.682993, 16.552434], [3.620851, 11.632664, 14.887177], [5.275638, 10.682993, 13.22192], [0.31, 7.816081, 16.549323], [5.270684, 8.775069, 14.887177], [0.31, 7.816081, 13.225031], [3.62085, 7.816816, 16.552434], [1.971017, 8.775068, 14.887177], [3.62085, 7.816816, 13.22192]]}, "relaxed": {"symbols": ["S", "Zr", "S", "S", "Zr", "S", "S", "Zr", "S", "S", "Zr", "S", "S", "Zr", "S", "S", "Zr", "S", "S", "Zr", "S", "S", "Zr", "S", "S", "Zr", "S", "S", "Zr", "S", "S", "Zr", "S", "S", "Zr", "S", "S", "Zr", "S", "Se", "Mo", "Se", "Se", "W", "Se", "Se", "W", "Se", "Se", "W", "Se", "Se", "Mo", "Se", "Se", "W", "Se", "Se", "W", "Se", "Se", "W", "Se", "Se", "Mo", "Se", "Se", "W", "Se", "Se", "W", "Se", "Se", "W", "Se", "Se", "Mo", "Se", "Se", "W", "Se", "Se", "W", "Se", "Se", "W", "Se"], "cell": [[13.2434, 0.0, 0.0], [-6.6217, 11.469121, 0.0], [0.0, 0.0, 23.626123]], "positions": [[-1.528994, 9.115777, 7.001232], [-3.055972, 10.586174, 8.443894], [-3.566364, 8.531719, 9.886188], [2.036945, 8.234764, 7.001184], [0.509884, 9.705167, 8.443548], [-0.002063, 7.645182, 9.880326], [5.603985, 7.351419, 7.000006], [4.074616, 8.822722, 8.444025], [3.564651, 6.76013, 9.886277], [9.168358, 6.470141, 7.001547], [7.640986, 7.939207, 8.44456], [7.129518, 5.88164, 9.890409], [-0.508826, 5.586797, 7.001089], [-2.03781, 7.057742, 8.443918], [-2.549084, 5.000117, 9.88751], [3.055337, 4.704902, 7.001511], [1.528225, 6.175155, 8.444072], [1.015638, 4.11648, 9.889578], [6.621693, 3.823084, 7.001195], [5.093528, 5.294916, 8.444508], [4.585807, 3.234458, 9.889587], [10.186446, 2.939946, 7.0], [8.659861, 4.410189, 8.444498], [8.152784, 2.35412, 9.888059], [0.509457, 2.058708, 7.000569], [-1.018651, 3.529347, 8.444438], [11.716173, 1.470058, 9.890058], [4.074487, 1.177988, 7.000093], [2.546864, 2.647349, 8.444541], [2.037614, 0.589957, 9.889139], [7.641061, 0.293897, 7.001679], [6.110444, 1.764024, 8.444073], [-1.016803, 11.177264, 9.881979], [4.584421, 10.881216, 7.000644], [9.676852, 0.882599, 8.444258], [2.54893, 10.289414, 9.884331], [-5.093945, 9.998867, 7.000631], [1.9e-05, 8.5e-05, 8.445996], [6.11209, 9.410035, 9.889267], [-1.344366, 4.947732, 16.625366], [-3.000685, 5.903381, 14.961667], [-1.341854, 4.948601, 13.2976], [1.964888, 4.948544, 16.625298], [0.311063, 5.89756, 14.962552], [1.967034, 4.950338, 13.296912], [10.242468, 2.081696, 16.621642], [1.960121, 3.041016, 14.959814], [10.241388, 2.082886, 13.298261], [0.309884, 2.082404, 16.624696], [-1.338893, 3.040617, 14.960166], [0.310877, 2.082279, 13.293205], [5.277287, 4.947876, 16.625116], [3.621445, 5.905224, 14.961369], [5.276917, 4.949595, 13.294436], [8.58647, 4.948571, 16.625124], [6.931999, 5.897682, 14.960316], [8.586425, 4.947164, 13.294142], [3.620644, 2.081608, 16.62174], [8.581032, 3.040761, 14.960557], [3.620702, 2.080394, 13.298906], [6.931482, 2.08251, 16.625266], [5.281843, 3.041243, 14.960764], [6.928572, 2.081597, 13.29701], [-4.655423, 10.682371, 16.625166], [0.309706, 0.169946, 14.959851], [-4.655942, 10.680054, 13.296233], [-1.346208, 10.68317, 16.626123], [3.620059, 0.16301, 14.961744], [-1.348125, 10.68025, 13.303146], [6.931575, 7.816162, 16.621711], [-1.351027, 8.774554, 14.96413], [6.932981, 7.815539, 13.297979], [-3.001037, 7.816845, 16.625615], [-4.649941, 8.774575, 14.961245], [-2.998615, 7.813302, 13.300255], [1.966402, 10.682574, 16.625906], [6.930366, 0.170437, 14.96336], [1.962862, 10.685223, 13.30254], [5.275634, 10.683273, 16.625046], [10.242494, 0.164051, 14.961245], [5.273708, 10.684002, 13.294902], [0.30997, 7.816133, 16.622902], [5.271443, 8.776178, 14.960662], [0.312487, 7.817267, 13.308597], [3.620853, 7.817037, 16.625481], [1.972318, 8.776261, 14.963748], [3.621467, 7.819859, 13.298697]]}}, "run_times": ["r²SCAN+rVV10 relaxation of a free sheet in VASP, on 9×9 k-points (3 atoms): 298 s on 16 vCPUs (Intel Xeon).", "r²SCAN and HSE06 bands of a free sheet in VASP, on 12×12 k-points (3 atoms): 104 s on 16 vCPUs (Intel Xeon).", "r²SCAN bands of a free sheet with spin–orbit coupling in VASP, on 24×24 k-points (3 atoms): 201 s on 16 vCPUs (AMD EPYC).", "r²SCAN+rVV10 relaxation of a free sheet in VASP, on 5×5 k-points (12 atoms): 1,247 s on 16 vCPUs (Intel Xeon).", "r²SCAN and HSE06 bands of a free sheet in VASP, on 6×6 k-points (12 atoms): 261 s on 60 vCPUs (Intel Xeon).", "r²SCAN bands of a free sheet with spin–orbit coupling in VASP, on 6×6 k-points (12 atoms): 199 s on 60 vCPUs (Intel Xeon).", "r²SCAN+rVV10 search for the stack's spacing in VASP, on 2×2 k-points (87 atoms): 2,075 s on 60 vCPUs (AMD EPYC).", "r²SCAN+rVV10 relaxation of the stack in VASP, on 2×2 k-points (87 atoms): 1,009 s on 60 vCPUs (Intel Xeon).", "r²SCAN+rVV10 energy and dipole of the stack in VASP, on 2×2 k-points (87 atoms): 1,386 s on 60 vCPUs (AMD EPYC).", "r²SCAN+rVV10 energy and dipole of the stack's lower sheet in VASP, on 2×2 k-points (39 atoms): 326 s on 60 vCPUs (Intel Xeon).", "r²SCAN+rVV10 energy and dipole of the stack's upper sheet in VASP, on 2×2 k-points (48 atoms): 302 s on 60 vCPUs (Intel Xeon)."]}